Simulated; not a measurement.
{"formula": "Cs3SbS4·H2O", "space_group": "P2_1/c", "property": "band gap under pressure", "method": {"name": "r²SCAN+rVV10, from cells of slightly less and more volume with the shape and atoms relaxed, at 0 K", "program": "dft", "known_error": "In our tests of r²SCAN on nine mostly stiff crystals without moments, the gap's dE/d ln V was on average 1.0 eV from the measured one and its dE/dP 7 meV per GPa, though a soft crystal's error per GPa can be many times that."}, "notes": ["The slopes leave out spin–orbit coupling, which can change them.", "The remaining notes are on the crystal's structure and ground state.", "The gap in r²SCAN+rVV10 is typically 20 to 30% too narrow, by our tests."], "structure": {"cell": {"a": 9.788, "b": 9.858, "c": 15.957, "beta": 126.96}, "sites": [["Cs", "4e", 0.0763, 0.0845, 0.4259], ["Cs", "4e", 0.2161, 0.5726, 0.4586], ["Cs", "4e", 0.3987, 0.6344, 0.7952], ["Sb", "4e", 0.2503, 0.2095, 0.7767], ["O", "4e", 0.2701, 0.6533, 0.0963], ["H", "4e", 0.3128, 0.5993, 0.1596], ["H", "4e", 0.366, 0.6564, 0.0916], ["S", "4e", 0.0139, 0.6744, 0.7555], ["S", "4e", 0.2159, 0.1785, 0.1363], ["S", "4e", 0.3776, -0.0031, 0.8023], ["S", "4e", 0.4329, 0.1672, 0.4324]], "relaxed_in": "r²SCAN+rVV10", "starting_structure": "a calculated one from the Materials Project"}, "values": {"gap_slope_with_pressure_meV_per_GPa": 65.5, "gap_slope_with_log_volume_eV": -1.1, "least_direct_gap_slope_with_log_volume_eV": -1.04, "hydrostatic_bulk_modulus_GPa": 16.7}, "ground_state": {"method": "r²SCAN+rVV10", "program": "dft", "energy_above_hull_meV_per_atom": 0, "band_gap_eV": 2.7, "band_gap_with_spin_orbit_eV": 2.71, "magnetic_order": "none"}, "notes_on_the_results": {"notes": ["With 2% less and more volume (steps of 0.02 in ln V), and the shape and atoms relaxed, the pressure changes by +0.35 and −0.32 GPa, which is a bulk modulus of 16.7 GPa. Each 1% of volume changes a by 0.26%, b by 0.37% and c by 0.28%, and the angles too.", "The r²SCAN+rVV10 gap changes by +23 meV when squeezed and by −21 meV when stretched, so dE/d ln V is −1.10 eV and dE/dP is 65.5 meV per GPa.", "The least direct gap changes by +21 meV when squeezed and by −20 meV when stretched, so its dE/d ln V is −1.04 eV and its dE/dP is 62.0 meV per GPa."]}, "run_times": {"this_property": ["r²SCAN+rVV10 relaxation in a fixed cell, 9 runs (44 atoms, 36 k-points): from 34 s (3 steps) to 80 s (6 steps) on 16 vCPUs (AMD EPYC), summing to 8.7 min.", "r²SCAN+rVV10 single point with band energies, 3 runs (44 atoms, 8 k-points, bands at 67 k-points): 58 to 68 s each on 16 vCPUs (AMD EPYC), summing to 3.1 min.", "Together these used 3.2 vCPU-hours."]}}